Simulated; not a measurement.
{"formula": "Sc5Te3", "space_group": "P6_3/mcm", "property": "band gap", "method": {"name": "HSE06, without phonons or spin–orbit coupling", "program": "dft", "known_error": "In our tests HSE06 left no gap in two magnets that are measured to have one of about 1 eV or more."}, "notes": ["The calculation keeps the crystal's symmetry, so it could miss a gap that needs orbitals or charges to order, or atoms to pair."], "caution": "The crystal's structure or ground state is in some doubt; see the notes after the results.", "structure": {"cell": {"a": 8.519, "c": 5.79}, "sites": [["Sc", "4d", "1/3", "2/3", 0], ["Sc", "6g", 0.2578, 0, 0.25], ["Te", "6g", 0.6191, 0, 0.25]], "relaxed_in": "r²SCAN", "starting_structure": "a calculated one from the Alexandria database"}, "values": {"band_gap_eV": 0.0, "sizes_of_the_largest_moments_within_atomic_spheres_μB": {"Sc": 0.23}}, "ground_state": {"method": "r²SCAN", "program": "dft", "energy_above_hull_meV_per_atom": 110, "band_gap_eV": 0.0, "band_gap_with_spin_orbit_eV": 0.0, "magnetic_order": "antiferromagnetic"}, "notes_on_the_results": {"notes": ["The remaining notes are on the crystal's structure and ground state.", "Only some starts reach its moments, and DFT often gives such a metal moments that the real one lacks, so this one's may not be real."]}, "run_times": {"this_property": ["HSE06 single point with band energies (32 atoms, 18 k-points, bands at 7 k-points, spin-polarised): 3.5 min on 32 vCPUs (AMD EPYC)."]}}